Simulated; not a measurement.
{"formula": "Pd8PtTe2", "space_group": "C2/m", "property": "optical response and colour of a metal", "method": {"name": "r²SCAN", "program": "dft", "known_error": "In our tests on 21 metals, its reflectance near 633 nm missed the measured one by 4 percentage points in the median, but by 19 to 28 in copper, TiN and AuAl₂, and in an earlier test by 38 in VN."}, "notes": ["The spectrum is that of independent particles, without local fields or spin–orbit coupling. The free electrons' damping isn't calculated, but taken as 0.1 eV. The transitions between bands are smeared by 0.1 eV, and their lifetimes, which would smooth peaks and dips, are left out.", "A reflectance is a flat surface's at normal incidence, and the colour is that of its mirror reflection in daylight. They and ε are means over polarisations. The film is free-standing and has that mean ε, and the sunlight is AM1.5G. The sphere is far smaller than the wavelength, and a value for a range is a mean over photon energy.", "The lowest plasmon is taken as the first energy at which ε₁ rises through zero with an ε₂ under 2, or under 5 if that zero is sharp."], "values": {"unscreened_plasma_energy_of_free_electrons_eV": 3.34, "least_unscreened_plasma_energy_over_polarisations_eV": 2.69, "polarisation_of_plasmon_and_onset": "in the direction in which the crystal conducts best", "lowest_plasmon_eV": null, "interband_onset_eV": null, "reflectance_percent": {"450 nm": 59, "550 nm": 61, "633 nm": 63, "650 nm": 64}, "permittivity_at_633_nm": {"ε1": -8.5, "ε2": 21}, "interband_ε2": {"0.5 eV": 102, "0.75 eV": 80, "1 eV": 54, "1.25 eV": 39, "1.5 eV": 31, "2 eV": 20, "3 eV": 12, "5 eV": 5.1}, "plasmonic_quality_−ε1/ε2_at_633_nm": 0.41, "colour_CIELAB": {"L*": 82, "a*": 2, "b*": 2, "C*": 2}, "sunlight_absorbed_by_an_opaque_piece_percent": 34, "daylight_through_a_10_nm_film_percent": 23, "width_of_hyperbolic_range_eV": 0.0, "absorption_of_a_small_sphere_in_water_um2_per_um3": {"400 to 700 nm": 16, "700 to 1350 nm": 3.9}, "mean_interband_ε2_from_800_to_2500_nm": 58}, "structure": {"cell": {"a": 15.275, "b": 4.064, "c": 6.264, "beta": 108.9}, "sites": [["Pd", "4i", 0.0847, 0, 0.458], ["Pd", "4i", 0.1759, 0, 0.9362], ["Pd", "4i", 0.3632, 0, 0.7971], ["Pd", "4i", 0.4622, 0, 0.2539], ["Pt", "2a", 0, 0, 0], ["Te", "4i", 0.306, 0, 0.3388]], "relaxed_in": "r²SCAN", "starting_structure": "a calculated one from the Alexandria database"}, "ground_state": {"method": "r²SCAN", "program": "dft", "energy_above_hull_meV_per_atom": 29, "magnetic_order": "none"}, "notes_on_the_results": {"notes": ["The free electrons' plasma energy is 3.34 eV (3.6 at 52° from c, 3.6 along b and 2.7 at 33° from a). The plasmon is given for light polarised in the direction in which the crystal conducts best. That polarisation's ε₁ first rises through zero at 5.49 eV, but with an ε₂ of 4.3 that is too damped to count as a plasmon. With such a loss a zero counts only if its width is under a fifth of its energy, and this one's width is 3.28 eV. That polarisation has no plasmon up to 24 eV.", "For light polarised in the direction in which the crystal conducts best, the ε₂ of the transitions between bands is already over 1 at 0.3 eV, the lowest energy that is looked at, so no onset is given.", "At 633 nm, depending on the polarisation, the reflectance runs from 59 to 66%, a contrast of 7 points.", "The absorption of a small sphere of it in water has no strong, clear peak between 0.5 and 5 eV, but rises to 81 μm² per μm³ by 5 eV. The sphere's plasmon needs ε₁ near −3.5 and a small ε₂.", "From 5.36 eV to 6.20 eV, ε₁ is negative for one polarisation and positive for another, and that is the widest of several such stretches. But to count as hyperbolic it has to be larger in size than ε₂ in both, and no such range is 0.05 eV wide. Within that stretch it comes nearest at 5.60 eV, where ε is −0.36 + 5.0i at 20° from c and 0.34 + 4.5i at 39° from a."]}, "run_times": {"this_property": ["r²SCAN single point with independent-particle optics (11 atoms, 405 k-points, 199 bands, k·p interpolation between the k-points): 60 s on 16 vCPUs (AMD EPYC)."]}}